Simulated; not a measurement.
{"material": "amorphous SiO₂/largely crystalline HfO₂ with an oxide layer of 50% Ge and 50% Rb, at 3.6×10¹⁴ cations/cm²", "family": "thinner and thicker dipole layers between amorphous silica and largely crystalline hafnia", "design": {"dopant": "Rb", "codopant": "Ge", "share": 50, "cations": 4}, "added_cations_1e14_per_cm2": {"Ge": 1.81, "Rb": 1.81}, "method": "Learned potentials made this structure. NEP89 quenched the two films, and PET-MAD relaxed them, and then, with every mass set to 25 u, melted the middle of the stack at 5000 K, held it at 3200 K for 4.5 ps, cooled it to 1400 K in 9 ps and then to 100 K, and relaxed it. r²SCAN at 500 eV (PAW, Γ point, dipole correction) then relaxed it for up to 12 steps, towards 0.12 eV/Å. Atoms tagged 0 stayed where the potentials put them, and those tagged 2 moved as one body. The undoped stacks' and crystalline oxides' values were calculated beforehand in the DFT code, with the same PAW files. A threshold shift is the vacuum step of a blank, which is the same stack with a layer of HfO₂, less this stack's. The blank's layer has as many cations as this one. What HSE06 adds to the blank is taken from a blank with eight. No cell was tested for whether bonds still join the silica to the hafnia.", "check_against_measurements": "At this dose the method failed its check. With La, Al and Y, mean shifts from the blank were 0.165 V off, where predicting no shift gives 0.166, though the three came out in the measured order. From the stack with no layer, which wasn't the check's zero, they were 0.05 V off. The measured values were interpolated or scaled from other doses, and the other elements and quantities are unchecked at this one. No measured shift was compared for Ge. No measured shift was compared for Rb.", "limits": "There is no silicon channel, gate metal or fixed charge, and the layer was put at the interface by hand. The potentials have no explicit long-range electrostatics. PET-MAD's energies favour large dipoles more than r²SCAN's do, so it probably exaggerates differences between layers. The slab's free faces can set its gap. The melt's height is fixed by an assumed volume for each oxide, which the added thickness mostly repeats.", "note": "This is one small glass. Its step scatters from glass to glass by 0.6 to 1.2 V, depending on the layer, so only the mean of many is a prediction. A state's shares are as the DFT code divides it among the atoms, and another division would give other shares.", "zero_of_the_shifts": "The blank only adds HfO₂ to HfO₂, which should shift nothing, yet its vacuum step lies 0.21 ± 0.05 V from that of the stack with no layer, for an unknown cause. So the zero of these shifts is unsure by about that much, and those from the blank were mostly more negative than the measured ones.", "threshold_shift_of_all_cells_V": {"mean": -0.811, "standard_error": 0.086, "cells": 125, "mean_from_the_stack_with_no_layer": -0.596}, "r2SCAN": {"vacuum_step_hafnia_less_silica_eV": 1.133, "slab_gap_eV": 2.907, "highest_filled_state_shares": {"O": 0.95, "Si": 0.0, "Hf": 0.05, "Ge": 0.0, "Rb": 0.0}, "lowest_empty_state_shares": {"O": 0.67, "Si": 0.29, "Hf": 0.01, "Ge": 0.0, "Rb": 0.03}, "threshold_shift_V": -3.124, "largest_force_left_eV_per_angstrom": 0.114, "dopants": {"Ge": {"effective_coordination_number": 4.33, "oxygen_bond_angstrom": 1.794, "share_of_its_oxygens_on_Si": 0.12, "share_of_its_oxygens_on_Hf": 0.75}, "Rb": {"effective_coordination_number": 4.4, "oxygen_bond_angstrom": 2.901, "share_of_its_oxygens_on_Si": 0.5, "share_of_its_oxygens_on_Hf": 0.4}}, "Si_O_Si_bridges": 47, "oxygens_on_one_Si": 2, "O_O_bonds": 0}, "structure_from_the_learned_potentials": {"cell_angstrom": [10.5, 10.5, 28.0], "elements": "O O O Si O O O Si Si Si O O O O Si O O O O O O O O O O Si Si O O O Si Si O Si O O Si O O O Si Si Si O Si O O Si O O O O O O O O Si O Si O O Si Si O Si O Si Si O Si O O O Hf O O Hf O O Hf O O O Hf O O Hf Hf Hf O O Hf Hf O O O Hf Hf O O O O O O O Hf O Hf Hf Hf O O O O O O O Hf O O Hf O O Hf O Hf O O O Hf Hf O Hf O O O O O O O O Hf Hf O Ge O O Ge O O O Rb Rb", "tags": "100111011010110110000010100110101110001000001010011100100010110000110111221221111112122221112211212222122111121212221111221121111111212112222121111111111", "positions_angstrom": [[8.545, 10.24, 11.769], [8.244, 7.063, 5.099], [1.873, 1.411, 6.918], [3.318, 3.78, 11.912], [3.081, 5.364, 12.343], [2.392, 6.271, 10.077], [1.326, 9.439, 7.187], [6.618, 6.284, 10.746], [9.883, 2.692, 9.507], [7.905, 9.722, 8.394], [7.316, 2.318, 12.201], [9.821, 8.393, 6.377], [7.393, 7.648, 11.308], [2.202, 2.685, 12.375], [4.308, 3.884, 6.307], [1.352, 0.14, 11.679], [5.843, 3.178, 10.026], [9.495, 9.501, 8.724], [7.973, 9.884, 5.184], [5.726, 4.216, 5.584], [7.394, 2.097, 5.451], [3.8, 10.243, 7.412], [10.015, 1.806, 12.5], [7.485, 3.846, 7.501], [7.318, 5.88, 9.307], [7.238, 3.66, 5.888], [0.405, 1.994, 6.668], [0.746, 2.485, 10.342], [6.865, 4.96, 11.709], [1.698, 5.361, 7.654], [4.878, 10.249, 13.098], [2.68, 9.256, 8.035], [3.362, 3.858, 10.307], [2.638, 9.708, 11.215], [8.737, 1.782, 10.176], [7.784, 0.582, 7.514], [1.443, 4.853, 6.124], [3.001, 4.612, 5.613], [4.833, 3.416, 12.431], [8.394, 4.509, 5.109], [8.338, 4.94, 8.358], [3.43, 1.327, 7.308], [1.965, 6.646, 8.593], [0.536, 7.417, 8.65], [7.274, 9.308, 11.279], [4.382, 4.26, 7.911], [9.368, 4.236, 9.407], [0.031, 8.687, 7.78], [7.431, 8.528, 7.356], [2.483, 9.63, 9.607], [6.186, 9.845, 12.26], [4.949, 1.104, 13.939], [0.649, 3.451, 6.031], [0.347, 5.81, 5.32], [7.01, 9.681, 9.718], [4.195, 2.248, 6.22], [9.213, 5.822, 5.635], [9.158, 5.789, 7.262], [6.249, 3.421, 11.603], [9.852, 1.128, 5.787], [2.712, 9.593, 18.42], [1.001, 1.749, 11.774], [8.248, 0.815, 5.96], [3.086, 7.684, 7.975], [8.273, 8.459, 5.94], [10.147, 2.132, 8.063], [3.394, 6.632, 11.309], [4.412, 3.308, 9.23], [3.798, 1.894, 8.78], [8.614, 1.387, 11.744], [2.807, 8.123, 11.736], [4.984, 6.612, 10.836], [9.228, 1.073, 20.625], [5.304, 9.909, 21.326], [2.59, 1.478, 17.228], [4.03, 2.767, 22.524], [5.503, 6.23, 21.013], [8.268, 1.932, 18.028], [9.58, 7.977, 20.166], [4.936, 4.442, 18.153], [3.292, 5.692, 17.32], [1.752, 6.825, 19.124], [1.387, 3.719, 18.184], [2.924, 7.792, 22.27], [10.194, 9.473, 15.941], [1.136, 4.443, 20.83], [5.397, 2.696, 20.983], [7.857, 1.03, 22.161], [0.466, 6.439, 20.813], [1.272, 5.088, 15.763], [6.861, 4.635, 17.733], [8.925, 0.283, 17.219], [2.683, 4.446, 22.133], [3.484, 9.747, 22.718], [8.979, 3.7, 20.332], [7.322, 6.89, 19.992], [0.065, 2.641, 21.09], [4.053, 0.692, 18.557], [6.103, 8.178, 21.815], [6.952, 6.017, 22.511], [3.89, 4.35, 20.488], [6.418, 4.415, 20.606], [2.503, 3.009, 14.995], [8.818, 9.551, 22.124], [1.229, 8.387, 21.36], [1.42, 10.189, 16.932], [5.255, 9.562, 19.064], [3.2, 5.037, 15.422], [8.46, 7.34, 18.39], [8.078, 7.651, 21.685], [8.013, 9.346, 18.415], [9.226, 2.7, 22.643], [5.082, 0.589, 16.866], [1.552, 2.776, 22.695], [1.654, 6.201, 22.574], [1.208, 0.784, 21.155], [0.087, 1.268, 16.402], [6.292, 9.247, 17.183], [9.778, 5.671, 19.009], [5.032, 6.32, 18.976], [10.315, 9.88, 20.562], [3.957, 7.82, 20.612], [0.065, 10.175, 18.572], [3.983, 1.676, 15.562], [6.241, 0.087, 22.901], [8.527, 3.82, 18.32], [4.444, 8.276, 16.729], [9.718, 4.019, 16.76], [7.095, 7.428, 16.974], [3.557, 7.628, 18.53], [0.896, 5.607, 17.731], [1.801, 8.081, 16.191], [7.99, 4.343, 22.008], [4.63, 8.939, 13.975], [6.521, 0.968, 20.597], [7.46, 10.29, 16.017], [2.82, 10.22, 15.329], [6.751, 2.782, 22.491], [9.382, 6.076, 22.021], [3.907, 0.97, 20.647], [4.108, 6.058, 22.532], [0.989, 2.993, 16.423], [2.783, 1.166, 22.294], [4.952, 2.562, 18.879], [0.079, 7.828, 15.507], [9.952, 6.95, 16.914], [3.861, 0.011, 11.83], [3.464, 8.451, 15.245], [10.174, 7.179, 14.025], [3.497, 6.781, 14.603], [4.631, 3.67, 16.204], [10.323, 7.526, 11.51], [7.916, 5.545, 14.991]]}, "structure_after_r2SCAN": {"cell_angstrom": [10.5, 10.5, 28.0], "elements": "O O O Si O O O Si Si Si O O O O Si O O O O O O O O O O Si Si O O O Si Si O Si O O Si O O O Si Si Si O Si O O Si O O O O O O O O Si O Si O O Si Si O Si O Si Si O Si O O O Hf O O Hf O O Hf O O O Hf O O Hf Hf Hf O O Hf Hf O O O Hf Hf O O O O O O O Hf O Hf Hf Hf O O O O O O O Hf O O Hf O O Hf O Hf O O O Hf Hf O Hf O O O O O O O O Hf Hf O Ge O O Ge O O O Rb Rb", "tags": "100111011010110110000010100110101110001000001010011100100010110000110111221221111112122221112211212222122111121212221111221121111111212112222121111111111", "positions_angstrom": [[8.51, 10.252, 11.789], [8.244, 7.063, 5.099], [1.873, 1.411, 6.918], [3.336, 3.82, 11.941], [3.139, 5.414, 12.318], [2.416, 6.254, 10.056], [1.326, 9.439, 7.187], [6.63, 6.289, 10.723], [9.898, 2.693, 9.516], [7.905, 9.722, 8.394], [7.319, 2.326, 12.174], [9.821, 8.393, 6.377], [7.434, 7.635, 11.264], [2.18, 2.771, 12.425], [4.308, 3.884, 6.307], [1.41, 0.197, 11.682], [5.843, 3.172, 10.012], [9.495, 9.501, 8.724], [7.973, 9.884, 5.184], [5.726, 4.216, 5.584], [7.394, 2.097, 5.451], [3.8, 10.243, 7.412], [10.021, 1.812, 12.5], [7.485, 3.846, 7.501], [7.317, 5.88, 9.275], [7.238, 3.66, 5.888], [0.405, 1.994, 6.668], [0.76, 2.515, 10.356], [6.853, 4.96, 11.67], [1.698, 5.361, 7.654], [4.847, 10.126, 13.208], [2.68, 9.256, 8.035], [3.363, 3.847, 10.326], [2.68, 9.737, 11.218], [8.764, 1.768, 10.179], [7.784, 0.582, 7.514], [1.443, 4.853, 6.124], [3.001, 4.612, 5.613], [4.84, 3.393, 12.433], [8.394, 4.509, 5.109], [8.338, 4.94, 8.358], [3.43, 1.327, 7.308], [1.965, 6.646, 8.593], [0.536, 7.417, 8.65], [7.255, 9.293, 11.309], [4.382, 4.26, 7.911], [9.373, 4.232, 9.394], [0.031, 8.687, 7.78], [7.431, 8.528, 7.356], [2.506, 9.668, 9.601], [6.172, 9.682, 12.368], [4.941, 0.941, 14.107], [0.649, 3.451, 6.031], [0.347, 5.81, 5.32], [7.016, 9.694, 9.733], [4.195, 2.248, 6.22], [9.213, 5.822, 5.635], [9.158, 5.789, 7.262], [6.245, 3.421, 11.595], [9.852, 1.128, 5.787], [2.772, 9.433, 18.694], [1.019, 1.794, 11.802], [8.248, 0.815, 5.96], [3.086, 7.684, 7.975], [8.273, 8.459, 5.94], [10.147, 2.132, 8.063], [3.424, 6.656, 11.275], [4.406, 3.309, 9.242], [3.798, 1.894, 8.78], [8.618, 1.392, 11.752], [2.806, 8.135, 11.684], [5.006, 6.647, 10.768], [9.284, 0.933, 20.942], [5.36, 9.77, 21.643], [2.626, 1.321, 17.513], [4.086, 2.627, 22.841], [5.559, 6.09, 21.33], [8.337, 1.795, 18.334], [9.639, 7.841, 20.475], [4.981, 4.293, 18.485], [3.35, 5.555, 17.636], [1.81, 6.685, 19.418], [1.465, 3.558, 18.504], [2.98, 7.653, 22.587], [10.231, 9.312, 16.242], [1.192, 4.303, 21.148], [5.453, 2.557, 21.3], [7.914, 0.89, 22.479], [0.522, 6.299, 21.13], [1.334, 4.913, 16.082], [6.907, 4.474, 18.044], [8.985, 0.141, 17.532], [2.74, 4.306, 22.45], [3.541, 9.608, 23.036], [9.032, 3.551, 20.647], [7.385, 6.746, 20.303], [0.121, 2.501, 21.407], [4.1, 0.562, 18.863], [6.159, 8.039, 22.132], [7.008, 5.878, 22.828], [3.946, 4.21, 20.805], [6.474, 4.276, 20.924], [2.549, 2.825, 15.263], [8.874, 9.411, 22.441], [1.285, 8.248, 21.678], [1.47, 10.024, 17.23], [5.287, 9.425, 19.362], [3.264, 4.868, 15.774], [8.524, 7.209, 18.72], [8.135, 7.512, 22.002], [8.066, 9.217, 18.74], [9.282, 2.56, 22.96], [5.123, 0.46, 17.161], [1.609, 2.636, 23.013], [1.71, 6.062, 22.892], [1.264, 0.644, 21.472], [0.136, 1.107, 16.67], [6.348, 9.112, 17.511], [9.827, 5.529, 19.323], [5.088, 6.18, 19.283], [10.371, 9.74, 20.879], [4.013, 7.68, 20.929], [0.13, 10.033, 18.869], [4.012, 1.477, 15.828], [6.297, -0.053, 23.218], [8.572, 3.676, 18.652], [4.513, 8.146, 16.96], [9.797, 3.879, 17.109], [7.161, 7.297, 17.3], [3.616, 7.487, 18.835], [0.937, 5.439, 18.049], [1.861, 7.932, 16.414], [8.046, 4.204, 22.326], [4.453, 8.783, 13.986], [6.577, 0.829, 20.914], [7.505, 10.151, 16.34], [2.905, 10.074, 15.62], [6.807, 2.643, 22.809], [9.438, 5.936, 22.338], [3.963, 0.831, 20.965], [4.165, 5.918, 22.85], [1.055, 2.821, 16.744], [2.839, 1.026, 22.611], [4.998, 2.414, 19.192], [0.126, 7.674, 15.799], [10.015, 6.795, 17.207], [3.919, -0.018, 11.87], [3.52, 8.286, 15.479], [10.219, 7.05, 14.3], [3.606, 6.574, 14.891], [4.662, 3.498, 16.528], [10.363, 7.49, 11.835], [7.954, 5.416, 15.392]]}, "run_times": ["melt and quench of 2 cells with the learned potential PET-MAD, 64 runs (153 atoms): 1,929 to 5,661 s each on 4 vCPUs (AMD EPYC, Intel Xeon).", "r²SCAN relaxation, 128 runs (153 atoms): 96 to 841 s each on 16 vCPUs (AMD EPYC, Intel Xeon).", "HSE06 single point, 4 runs (153 atoms): 446 to 728 s each on 16 vCPUs (AMD EPYC, Intel Xeon)."]}